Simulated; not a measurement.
{"formula": "Hf3ZrC2Sb2", "space_group": "P3m1", "property": "Mössbauer parameters", "of": {"nucleus": "121Sb"}, "method": {"name": "r²SCAN", "program": "dft", "known_error": "In our tests its isomer shifts missed 16 measured ones by 0.5 mm/s on average, and its quadrupole couplings missed 83 measured ones of various elements, three of them Sb's, by 10% in the median."}, "notes": ["The parameters are for atoms at rest. Velocities are for the γ ray of 37.13 keV. The coupling is eQVzz, for the ground level's tabulated quadrupole moment Q of −543 mb (Stone, IAEA, INDC(NDS)-0833, 2021). A site's number counts its element's sites in the structure's order.", "The isomer shift is against InSb, from the density at the nucleus by a straight line that is fitted to the measured shifts of 16 sites. In our tests that line put InSb itself at +0.47 mm/s, and not at zero. How well it ranks similar crystals hasn't been tested.", "Spin–orbit coupling is left out, which can move the gradients at and beside Hf and Sb. In our tests it moved some heavy elements' by next to nothing, and Bi's in Bi₂Se₃ by over half."], "structure": {"cell": {"a": 3.429, "c": 13.759}, "sites": [["Hf", "1a", 0, 0, 0], ["Hf", "1a", 0, 0, 0.3238], ["Hf", "1b", "1/3", "2/3", 0.4971], ["Zr", "1b", "1/3", "2/3", 0.8244], ["C", "1c", "2/3", "1/3", 0.4103], ["C", "1c", "2/3", "1/3", 0.9158], ["Sb", "1a", 0, 0, 0.6593], ["Sb", "1b", "1/3", "2/3", 0.1621]], "relaxed_in": "r²SCAN", "starting_structure": "a calculated one from the Open Quantum Materials Database"}, "values": {"sites": {"Sb1": {"isomer_shift_mm_per_s": 0.4, "quadrupole_coupling_mm_per_s": 8.19, "Vzz_1e21_V_per_m2": -18.7, "asymmetry": 0, "Vzz_axis": "along c"}, "Sb2": {"isomer_shift_mm_per_s": 0.59, "quadrupole_coupling_mm_per_s": 7.06, "Vzz_1e21_V_per_m2": -16.1, "asymmetry": 0, "Vzz_axis": "along c"}}, "mean_isomer_shift_mm_per_s": 0.49}, "ground_state": {"method": "r²SCAN", "program": "dft", "energy_above_hull_meV_per_atom": 56, "magnetic_order": "none"}, "notes_on_the_results": {"notes": ["By Löwdin's projections, Sb1's valence shell holds 1.57 s and 3.59 p electrons, of which the p orbital along the axis of Vzz holds 1.33 electrons, and the two across it 1.13 each on average; Sb2's valence shell holds 1.54 s and 3.59 p electrons, of which the p orbital along the axis of Vzz holds 1.32 electrons, and the two across it 1.14 each on average. These counts move charge from anions to cations, so they compare only between sites with like neighbours, and to about 0.03 electron. In our tests an imbalance of under 0.2 electron followed the gradient poorly. In a few test crystals an s electron was worth about −19 mm/s of shift, and a p electron +1."]}, "run_times": {"this_property": ["r²SCAN single point with electric field gradients, 2 runs (8 atoms): 20 s (1,805 k-points) and 27 s (3,042 k-points) on 16 vCPUs (AMD EPYC).", "r²SCAN single point (8 atoms, 784 k-points): 42 s on 4 vCPUs (AMD EPYC).", "Together these used 15 vCPU-minutes."]}}